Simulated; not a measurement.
{"series": "XPS shifts: single H atoms in oxygen vacancies in amorphous In–Ga–Zn oxide (In:Ga:Zn = 1:1:4)", "what_changes": "the site", "about": "These values are gathered from the members' own records, and the series may have further members that aren't given here. A pair of members is compared in the methods that have both. The methods disagree on it if two put it in opposite orders, each by more than any stated margin, and it's otherwise too close to tell if one is within that margin. Signs are counted likewise. A percentage is null where the mean size is within the margin. Agreement between methods doesn't show that they're right.", "quantities": [{"quantity": "the change from the perfect film in the mean initial-state shift of the O within 4 Å of the defect at charge −1 (with two electrons trapped on metals), in eV", "methods_and_checks": ["Plane-wave PAW DFT in VASP 6.6.1, with the potentials In_d, Ga_d_GW, Zn, O and H, at 450 eV, in a periodic amorphous cell of about 72 metal atoms, made self-consistent at the one k-point (¼, ¼, ¼). Each run begins with a rough one in PBEsol, which in a charged cell gives a BRMIX warning, as it starts from neutral atoms. Every run is a single point at a structure that r²SCAN relaxed in our DFT code, in a cell that a learned potential had quenched. A defect's structure is a minimum from a search about one site. It needn't be the lowest there, nor its charge the stable one. The cell has one defect for about 100 O, and a uniform background cancels any charge. Its O are matched to the perfect film's by the least movement, which also names any vacant site, and a distance from the defect is from the nearest of that site and its H. r²SCAN and LAK are meta-GGAs, and HSE06 is a screened hybrid. A shift is a core electron's binding energy, as XPS sees it, less its element's mean in the perfect cell. An initial-state shift has no hole, and is that of the depth of r²SCAN's 1s level, for the metals too. A shift with the hole comes from the cost in total energy of taking an electron from one atom's O 1s, In 3d, Ga 2p or Zn 2p shell and out of the cell, while the valence electrons relax, without spin, and the atoms and the other core electrons are held. That cost less the 1s level's depth is set against its mean over eight O, or two atoms of that metal, drawn at random from the perfect cell, and the difference is added to the initial-state shift. A defect's cell is aligned with the perfect one on the levels of the half of the atoms that lie furthest from the defect. The atoms described are any hydroxyl's O, the nearest metal to any H on metal and, where electrons are trapped, the nearby metal or pair of metals whose spheres gain most s electrons in r²SCAN. Beside an H, those must also match the metals that hold the electrons in our DFT code. If that leaves no O or no metal, the most changed one is added, which is that within 4 Å whose 1s level the defect moves most, up or down. In, Ga and Zn count as bonded to O within 2.65, 2.35 and 2.5 Å, and to H within 2.45, 2.2 and 2.25, and H to O within 1.3. An initial-state shift can have the wrong sign beside a defect: in our first 450 or so defects, r²SCAN's hole added 0.4 to 1.0 eV at a hydroxyl, and took 0.3 to 1.0 eV from a metal with trapped electrons, 0.2 ± 0.1 from a hydride's metal and 0.1 ± 0.2 from an O beside a vacancy. Beside a charged defect that was alone, with no free carriers, the shifts would be roughly 0.2 eV higher for each positive charge and lower for each negative one, which can be 100% of them, and that isn't added. The few drawn atoms leave the zero of the shifts with a hole unsure by about 0.04 eV, or 8% of a shift of 0.5 eV. In five defects' cells, a cutoff of 600 eV or four k-points moved r²SCAN's shifts by at most 0.01 eV, or 2% of their mean size. Between gases, such shifts were within about 5% of those of PySCF with all electrons, though each metal had only two or three gases. No larger cell was tried, and no second code has repeated a film. Against hydroxyls' measured O 1s shifts in eight crystalline hydroxides and oxyhydroxides, r²SCAN's were 14% (0.16 eV) off on average, mostly too small, which passes our bar of 25%. LAK's and HSE06's were 12% off. In amorphous InGaZnO₄, ZnGa₂O₄ and ZnAl₂O₄, seven separations of O 1s from a metal's line, less the same in that metal's own oxide, were 92% (0.23 eV) off in r²SCAN, which misses that bar, though the sources themselves scatter by 0.1 to 0.3 eV. The shifts of metal–metal bonds in GaSe and InSe had the right sign and were 33% too small, but are too few for a test. No shift at a vacancy or a hydride was checked."], "members": [{"member": "cell 1, site 103", "note": "Its form is shallow in r²SCAN, and may ionise in a larger cell. Its form lies over another that a wider search found at its site. Its form is of a sort that in HSE06 is almost never as stable as charge +1, except in Ga-rich films with no In.", "r²SCAN": -0.08}, {"member": "cell 1, site 131", "note": "Its form is shallow in r²SCAN, and may ionise in a larger cell. Its form lies over another that a wider search found at its site. Its form is of a sort that in HSE06 is almost never as stable as charge +1, except in Ga-rich films with no In.", "r²SCAN": -0.14}, {"member": "cell 1, site 83", "note": "Its form is shallow in r²SCAN, and may ionise in a larger cell. Its form lies over another that a wider search found at its site. Its form is of a sort that in HSE06 is almost never as stable as charge +1, except in Ga-rich films with no In.", "r²SCAN": -0.09}, {"member": "cell 2, site 110", "note": "Its form leaves a lasting rearrangement of the film. Its form is of a sort that in HSE06 is almost never as stable as charge +1, except in Ga-rich films with no In.", "r²SCAN": -0.03}, {"member": "cell 2, site 146", "note": "Its form is shallow in r²SCAN, and may ionise in a larger cell. Its form is of a sort that in HSE06 is almost never as stable as charge +1, except in Ga-rich films with no In.", "r²SCAN": -0.02}, {"member": "cell 2, site 98", "note": "Its form is shallow in r²SCAN, and may ionise in a larger cell. Its form is of a sort that in HSE06 is almost never as stable as charge +1, except in Ga-rich films with no In.", "r²SCAN": -0.03}, {"member": "cell 3, site 113", "note": "Its form is shallow in r²SCAN, and may ionise in a larger cell. Its form leaves a lasting rearrangement of the film. Its form is of a sort that in HSE06 is almost never as stable as charge +1, except in Ga-rich films with no In.", "r²SCAN": -0.04}, {"member": "cell 3, site 128", "note": "Its form lies over another that a wider search found at its site. Its form is of a sort that in HSE06 is almost never as stable as charge +1, except in Ga-rich films with no In.", "r²SCAN": -0.12}, {"member": "cell 3, site 145", "note": "Its form is shallow in r²SCAN, and may ionise in a larger cell. Its form leaves a lasting rearrangement of the film. Its form lies over another that a wider search found at its site. Its form is of a sort that in HSE06 is almost never as stable as charge +1, except in Ga-rich films with no In.", "r²SCAN": -0.04}, {"member": "cell 3, site 145, from a later search", "note": "Its form is shallow in r²SCAN, and may ionise in a larger cell. Its form lies over another that a wider search found at its site. Its form is of a sort that in HSE06 is almost never as stable as charge +1, except in Ga-rich films with no In.", "r²SCAN": -0.14}, {"member": "cell 4, site 118", "note": "Its form leaves a lasting rearrangement of the film. Its form lies over another that a wider search found at its site. Its form is of a sort that in HSE06 is almost never as stable as charge +1, except in Ga-rich films with no In.", "r²SCAN": 0.13}, {"note": "Its form is shallow in r²SCAN, and may ionise in a larger cell. Its form is of a sort that in HSE06 is almost never as stable as charge +1, except in Ga-rich films with no In."}, {"member": "cell 4, site 125", "note": "Its form is shallow in r²SCAN, and may ionise in a larger cell. Its form is of a sort that in HSE06 is almost never as stable as charge +1, except in Ga-rich films with no In.", "r²SCAN": 0.01}, {"member": "cell 4, site 130", "note": "Its form leaves a lasting rearrangement of the film. Its form lies over another that a wider search found at its site. Its form is of a sort that in HSE06 is almost never as stable as charge +1, except in Ga-rich films with no In."}, {"member": "cell 4, site 130, from a later search", "note": "Its form is of a sort that in HSE06 is almost never as stable as charge +1, except in Ga-rich films with no In.", "r²SCAN": -0.1}, {"member": "cell 5, site 107", "note": "Its form is shallow in r²SCAN, and may ionise in a larger cell. Its form is of a sort that in HSE06 is almost never as stable as charge +1, except in Ga-rich films with no In.", "r²SCAN": -0.11}, {"member": "cell 5, site 97", "note": "Its form is of a sort that in HSE06 is almost never as stable as charge +1, except in Ga-rich films with no In.", "r²SCAN": -0.03}, {"member": "cell 5, site 98", "note": "Its form is shallow in r²SCAN, and may ionise in a larger cell. Its form leaves a lasting rearrangement of the film. Its form is of a sort that in HSE06 is almost never as stable as charge +1, except in Ga-rich films with no In.", "r²SCAN": -0.17}, {"member": "cell 6, site 108", "note": "Its form lies over another that a wider search found at its site. Its form is of a sort that in HSE06 is almost never as stable as charge +1, except in Ga-rich films with no In.", "r²SCAN": -0.12}, {"member": "cell 6, site 108, from a later search", "note": "Its form is of a sort that in HSE06 is almost never as stable as charge +1, except in Ga-rich films with no In.", "r²SCAN": -0.16}, {"member": "cell 6, site 118", "note": "Its form is shallow in r²SCAN, and may ionise in a larger cell. Its form is of a sort that in HSE06 is almost never as stable as charge +1, except in Ga-rich films with no In.", "r²SCAN": -0.1}, {"member": "cell 6, site 94", "note": "Its form is of a sort that in HSE06 is almost never as stable as charge +1, except in Ga-rich films with no In.", "r²SCAN": -0.03}]}, {"quantity": "the change from the perfect film in the number of the cell's O with an initial-state shift of over +0.8 eV at charge −1 (with two electrons trapped on metals)", "methods_and_checks": ["Plane-wave PAW DFT in VASP 6.6.1, with the potentials In_d, Ga_d_GW, Zn, O and H, at 450 eV, in a periodic amorphous cell of about 72 metal atoms, made self-consistent at the one k-point (¼, ¼, ¼). Each run begins with a rough one in PBEsol, which in a charged cell gives a BRMIX warning, as it starts from neutral atoms. Every run is a single point at a structure that r²SCAN relaxed in our DFT code, in a cell that a learned potential had quenched. A defect's structure is a minimum from a search about one site. It needn't be the lowest there, nor its charge the stable one. The cell has one defect for about 100 O, and a uniform background cancels any charge. Its O are matched to the perfect film's by the least movement, which also names any vacant site, and a distance from the defect is from the nearest of that site and its H. r²SCAN and LAK are meta-GGAs, and HSE06 is a screened hybrid. A shift is a core electron's binding energy, as XPS sees it, less its element's mean in the perfect cell. An initial-state shift has no hole, and is that of the depth of r²SCAN's 1s level, for the metals too. A shift with the hole comes from the cost in total energy of taking an electron from one atom's O 1s, In 3d, Ga 2p or Zn 2p shell and out of the cell, while the valence electrons relax, without spin, and the atoms and the other core electrons are held. That cost less the 1s level's depth is set against its mean over eight O, or two atoms of that metal, drawn at random from the perfect cell, and the difference is added to the initial-state shift. A defect's cell is aligned with the perfect one on the levels of the half of the atoms that lie furthest from the defect. The atoms described are any hydroxyl's O, the nearest metal to any H on metal and, where electrons are trapped, the nearby metal or pair of metals whose spheres gain most s electrons in r²SCAN. Beside an H, those must also match the metals that hold the electrons in our DFT code. If that leaves no O or no metal, the most changed one is added, which is that within 4 Å whose 1s level the defect moves most, up or down. In, Ga and Zn count as bonded to O within 2.65, 2.35 and 2.5 Å, and to H within 2.45, 2.2 and 2.25, and H to O within 1.3. An initial-state shift can have the wrong sign beside a defect: in our first 450 or so defects, r²SCAN's hole added 0.4 to 1.0 eV at a hydroxyl, and took 0.3 to 1.0 eV from a metal with trapped electrons, 0.2 ± 0.1 from a hydride's metal and 0.1 ± 0.2 from an O beside a vacancy. Beside a charged defect that was alone, with no free carriers, the shifts would be roughly 0.2 eV higher for each positive charge and lower for each negative one, which can be 100% of them, and that isn't added. The few drawn atoms leave the zero of the shifts with a hole unsure by about 0.04 eV, or 8% of a shift of 0.5 eV. In five defects' cells, a cutoff of 600 eV or four k-points moved r²SCAN's shifts by at most 0.01 eV, or 2% of their mean size. Between gases, such shifts were within about 5% of those of PySCF with all electrons, though each metal had only two or three gases. No larger cell was tried, and no second code has repeated a film. Against hydroxyls' measured O 1s shifts in eight crystalline hydroxides and oxyhydroxides, r²SCAN's were 14% (0.16 eV) off on average, mostly too small, which passes our bar of 25%. LAK's and HSE06's were 12% off. In amorphous InGaZnO₄, ZnGa₂O₄ and ZnAl₂O₄, seven separations of O 1s from a metal's line, less the same in that metal's own oxide, were 92% (0.23 eV) off in r²SCAN, which misses that bar, though the sources themselves scatter by 0.1 to 0.3 eV. The shifts of metal–metal bonds in GaSe and InSe had the right sign and were 33% too small, but are too few for a test. No shift at a vacancy or a hydride was checked."], "members": [{"member": "cell 1, site 103", "note": "Its form is shallow in r²SCAN, and may ionise in a larger cell. Its form lies over another that a wider search found at its site. Its form is of a sort that in HSE06 is almost never as stable as charge +1, except in Ga-rich films with no In.", "r²SCAN": 1.0}, {"member": "cell 1, site 131", "note": "Its form is shallow in r²SCAN, and may ionise in a larger cell. Its form lies over another that a wider search found at its site. Its form is of a sort that in HSE06 is almost never as stable as charge +1, except in Ga-rich films with no In.", "r²SCAN": -1.0}, {"member": "cell 1, site 83", "note": "Its form is shallow in r²SCAN, and may ionise in a larger cell. Its form lies over another that a wider search found at its site. Its form is of a sort that in HSE06 is almost never as stable as charge +1, except in Ga-rich films with no In.", "r²SCAN": -1.0}, {"member": "cell 2, site 110", "note": "Its form leaves a lasting rearrangement of the film. Its form is of a sort that in HSE06 is almost never as stable as charge +1, except in Ga-rich films with no In.", "r²SCAN": 0.0}, {"member": "cell 2, site 146", "note": "Its form is shallow in r²SCAN, and may ionise in a larger cell. Its form is of a sort that in HSE06 is almost never as stable as charge +1, except in Ga-rich films with no In.", "r²SCAN": 1.0}, {"member": "cell 2, site 98", "note": "Its form is shallow in r²SCAN, and may ionise in a larger cell. Its form is of a sort that in HSE06 is almost never as stable as charge +1, except in Ga-rich films with no In.", "r²SCAN": -2.0}, {"member": "cell 3, site 113", "note": "Its form is shallow in r²SCAN, and may ionise in a larger cell. Its form leaves a lasting rearrangement of the film. Its form is of a sort that in HSE06 is almost never as stable as charge +1, except in Ga-rich films with no In.", "r²SCAN": 0.0}, {"member": "cell 3, site 128", "note": "Its form lies over another that a wider search found at its site. Its form is of a sort that in HSE06 is almost never as stable as charge +1, except in Ga-rich films with no In.", "r²SCAN": 0.0}, {"member": "cell 3, site 145", "note": "Its form is shallow in r²SCAN, and may ionise in a larger cell. Its form leaves a lasting rearrangement of the film. Its form lies over another that a wider search found at its site. Its form is of a sort that in HSE06 is almost never as stable as charge +1, except in Ga-rich films with no In.", "r²SCAN": 0.0}, {"member": "cell 3, site 145, from a later search", "note": "Its form is shallow in r²SCAN, and may ionise in a larger cell. Its form lies over another that a wider search found at its site. Its form is of a sort that in HSE06 is almost never as stable as charge +1, except in Ga-rich films with no In.", "r²SCAN": 0.0}, {"member": "cell 4, site 118", "note": "Its form leaves a lasting rearrangement of the film. Its form lies over another that a wider search found at its site. Its form is of a sort that in HSE06 is almost never as stable as charge +1, except in Ga-rich films with no In.", "r²SCAN": -1.0}, {"note": "Its form is shallow in r²SCAN, and may ionise in a larger cell. Its form is of a sort that in HSE06 is almost never as stable as charge +1, except in Ga-rich films with no In.", "r²SCAN": -1.0}, {"member": "cell 4, site 125", "note": "Its form is shallow in r²SCAN, and may ionise in a larger cell. Its form is of a sort that in HSE06 is almost never as stable as charge +1, except in Ga-rich films with no In.", "r²SCAN": -1.0}, {"member": "cell 4, site 130", "note": "Its form leaves a lasting rearrangement of the film. Its form lies over another that a wider search found at its site. Its form is of a sort that in HSE06 is almost never as stable as charge +1, except in Ga-rich films with no In.", "r²SCAN": 1.0}, {"member": "cell 4, site 130, from a later search", "note": "Its form is of a sort that in HSE06 is almost never as stable as charge +1, except in Ga-rich films with no In.", "r²SCAN": 0.0}, {"member": "cell 5, site 107", "note": "Its form is shallow in r²SCAN, and may ionise in a larger cell. Its form is of a sort that in HSE06 is almost never as stable as charge +1, except in Ga-rich films with no In.", "r²SCAN": 0.0}, {"member": "cell 5, site 97", "note": "Its form is of a sort that in HSE06 is almost never as stable as charge +1, except in Ga-rich films with no In.", "r²SCAN": 0.0}, {"member": "cell 5, site 98", "note": "Its form is shallow in r²SCAN, and may ionise in a larger cell. Its form leaves a lasting rearrangement of the film. Its form is of a sort that in HSE06 is almost never as stable as charge +1, except in Ga-rich films with no In.", "r²SCAN": 1.0}, {"member": "cell 6, site 108", "note": "Its form lies over another that a wider search found at its site. Its form is of a sort that in HSE06 is almost never as stable as charge +1, except in Ga-rich films with no In.", "r²SCAN": 0.0}, {"member": "cell 6, site 108, from a later search", "note": "Its form is of a sort that in HSE06 is almost never as stable as charge +1, except in Ga-rich films with no In.", "r²SCAN": 0.0}, {"member": "cell 6, site 118", "note": "Its form is shallow in r²SCAN, and may ionise in a larger cell. Its form is of a sort that in HSE06 is almost never as stable as charge +1, except in Ga-rich films with no In.", "r²SCAN": 0.0}, {"member": "cell 6, site 94", "note": "Its form is of a sort that in HSE06 is almost never as stable as charge +1, except in Ga-rich films with no In.", "r²SCAN": 0.0}]}, {"quantity": "the change from the perfect film in the mean initial-state shift of the O within 4 Å of the defect at charge +1, in eV", "methods_and_checks": ["Plane-wave PAW DFT in VASP 6.6.1, with the potentials In_d, Ga_d_GW, Zn, O and H, at 450 eV, in a periodic amorphous cell of about 72 metal atoms, made self-consistent at the one k-point (¼, ¼, ¼). Each run begins with a rough one in PBEsol, which in a charged cell gives a BRMIX warning, as it starts from neutral atoms. Every run is a single point at a structure that r²SCAN relaxed in our DFT code, in a cell that a learned potential had quenched. A defect's structure is a minimum from a search about one site. It needn't be the lowest there, nor its charge the stable one. The cell has one defect for about 100 O, and a uniform background cancels any charge. Its O are matched to the perfect film's by the least movement, which also names any vacant site, and a distance from the defect is from the nearest of that site and its H. r²SCAN and LAK are meta-GGAs, and HSE06 is a screened hybrid. A shift is a core electron's binding energy, as XPS sees it, less its element's mean in the perfect cell. An initial-state shift has no hole, and is that of the depth of r²SCAN's 1s level, for the metals too. A shift with the hole comes from the cost in total energy of taking an electron from one atom's O 1s, In 3d, Ga 2p or Zn 2p shell and out of the cell, while the valence electrons relax, without spin, and the atoms and the other core electrons are held. That cost less the 1s level's depth is set against its mean over eight O, or two atoms of that metal, drawn at random from the perfect cell, and the difference is added to the initial-state shift. A defect's cell is aligned with the perfect one on the levels of the half of the atoms that lie furthest from the defect. The atoms described are any hydroxyl's O, the nearest metal to any H on metal and, where electrons are trapped, the nearby metal or pair of metals whose spheres gain most s electrons in r²SCAN. Beside an H, those must also match the metals that hold the electrons in our DFT code. If that leaves no O or no metal, the most changed one is added, which is that within 4 Å whose 1s level the defect moves most, up or down. In, Ga and Zn count as bonded to O within 2.65, 2.35 and 2.5 Å, and to H within 2.45, 2.2 and 2.25, and H to O within 1.3. An initial-state shift can have the wrong sign beside a defect: in our first 450 or so defects, r²SCAN's hole added 0.4 to 1.0 eV at a hydroxyl, and took 0.3 to 1.0 eV from a metal with trapped electrons, 0.2 ± 0.1 from a hydride's metal and 0.1 ± 0.2 from an O beside a vacancy. Beside a charged defect that was alone, with no free carriers, the shifts would be roughly 0.2 eV higher for each positive charge and lower for each negative one, which can be 100% of them, and that isn't added. The few drawn atoms leave the zero of the shifts with a hole unsure by about 0.04 eV, or 8% of a shift of 0.5 eV. In five defects' cells, a cutoff of 600 eV or four k-points moved r²SCAN's shifts by at most 0.01 eV, or 2% of their mean size. Between gases, such shifts were within about 5% of those of PySCF with all electrons, though each metal had only two or three gases. No larger cell was tried, and no second code has repeated a film. Against hydroxyls' measured O 1s shifts in eight crystalline hydroxides and oxyhydroxides, r²SCAN's were 14% (0.16 eV) off on average, mostly too small, which passes our bar of 25%. LAK's and HSE06's were 12% off. In amorphous InGaZnO₄, ZnGa₂O₄ and ZnAl₂O₄, seven separations of O 1s from a metal's line, less the same in that metal's own oxide, were 92% (0.23 eV) off in r²SCAN, which misses that bar, though the sources themselves scatter by 0.1 to 0.3 eV. The shifts of metal–metal bonds in GaSe and InSe had the right sign and were 33% too small, but are too few for a test. No shift at a vacancy or a hydride was checked."], "members": [{"member": "cell 1, site 103", "r²SCAN": 0.06}, {"member": "cell 1, site 131", "r²SCAN": 0.06}, {"member": "cell 1, site 83"}, {"member": "cell 2, site 110", "note": "Its form leaves a lasting rearrangement of the film.", "r²SCAN": 0.2}, {"member": "cell 2, site 146", "r²SCAN": 0.08}, {"member": "cell 2, site 98", "r²SCAN": 0.17}, {"member": "cell 3, site 113", "note": "Its form leaves a lasting rearrangement of the film.", "r²SCAN": 0.03}, {"member": "cell 3, site 128", "r²SCAN": 0.19}, {"member": "cell 3, site 145", "r²SCAN": 0.1}, {"member": "cell 4, site 118"}, {"member": "cell 4, site 125", "r²SCAN": 0.17}, {"member": "cell 4, site 130", "r²SCAN": 0.13}, {"member": "cell 5, site 107", "r²SCAN": 0.16}, {"member": "cell 5, site 97", "r²SCAN": 0.14}, {"member": "cell 5, site 98", "r²SCAN": 0.14}, {"member": "cell 6, site 108", "note": "Its form leaves a lasting rearrangement of the film.", "r²SCAN": -0.3}, {"member": "cell 6, site 118", "r²SCAN": 0.34}, {"member": "cell 6, site 94", "note": "Its form leaves a lasting rearrangement of the film.", "r²SCAN": 0.09}]}, {"quantity": "the change from the perfect film in the number of the cell's O with an initial-state shift of over +0.8 eV at charge +1", "methods_and_checks": ["Plane-wave PAW DFT in VASP 6.6.1, with the potentials In_d, Ga_d_GW, Zn, O and H, at 450 eV, in a periodic amorphous cell of about 72 metal atoms, made self-consistent at the one k-point (¼, ¼, ¼). Each run begins with a rough one in PBEsol, which in a charged cell gives a BRMIX warning, as it starts from neutral atoms. Every run is a single point at a structure that r²SCAN relaxed in our DFT code, in a cell that a learned potential had quenched. A defect's structure is a minimum from a search about one site. It needn't be the lowest there, nor its charge the stable one. The cell has one defect for about 100 O, and a uniform background cancels any charge. Its O are matched to the perfect film's by the least movement, which also names any vacant site, and a distance from the defect is from the nearest of that site and its H. r²SCAN and LAK are meta-GGAs, and HSE06 is a screened hybrid. A shift is a core electron's binding energy, as XPS sees it, less its element's mean in the perfect cell. An initial-state shift has no hole, and is that of the depth of r²SCAN's 1s level, for the metals too. A shift with the hole comes from the cost in total energy of taking an electron from one atom's O 1s, In 3d, Ga 2p or Zn 2p shell and out of the cell, while the valence electrons relax, without spin, and the atoms and the other core electrons are held. That cost less the 1s level's depth is set against its mean over eight O, or two atoms of that metal, drawn at random from the perfect cell, and the difference is added to the initial-state shift. A defect's cell is aligned with the perfect one on the levels of the half of the atoms that lie furthest from the defect. The atoms described are any hydroxyl's O, the nearest metal to any H on metal and, where electrons are trapped, the nearby metal or pair of metals whose spheres gain most s electrons in r²SCAN. Beside an H, those must also match the metals that hold the electrons in our DFT code. If that leaves no O or no metal, the most changed one is added, which is that within 4 Å whose 1s level the defect moves most, up or down. In, Ga and Zn count as bonded to O within 2.65, 2.35 and 2.5 Å, and to H within 2.45, 2.2 and 2.25, and H to O within 1.3. An initial-state shift can have the wrong sign beside a defect: in our first 450 or so defects, r²SCAN's hole added 0.4 to 1.0 eV at a hydroxyl, and took 0.3 to 1.0 eV from a metal with trapped electrons, 0.2 ± 0.1 from a hydride's metal and 0.1 ± 0.2 from an O beside a vacancy. Beside a charged defect that was alone, with no free carriers, the shifts would be roughly 0.2 eV higher for each positive charge and lower for each negative one, which can be 100% of them, and that isn't added. The few drawn atoms leave the zero of the shifts with a hole unsure by about 0.04 eV, or 8% of a shift of 0.5 eV. In five defects' cells, a cutoff of 600 eV or four k-points moved r²SCAN's shifts by at most 0.01 eV, or 2% of their mean size. Between gases, such shifts were within about 5% of those of PySCF with all electrons, though each metal had only two or three gases. No larger cell was tried, and no second code has repeated a film. Against hydroxyls' measured O 1s shifts in eight crystalline hydroxides and oxyhydroxides, r²SCAN's were 14% (0.16 eV) off on average, mostly too small, which passes our bar of 25%. LAK's and HSE06's were 12% off. In amorphous InGaZnO₄, ZnGa₂O₄ and ZnAl₂O₄, seven separations of O 1s from a metal's line, less the same in that metal's own oxide, were 92% (0.23 eV) off in r²SCAN, which misses that bar, though the sources themselves scatter by 0.1 to 0.3 eV. The shifts of metal–metal bonds in GaSe and InSe had the right sign and were 33% too small, but are too few for a test. No shift at a vacancy or a hydride was checked."], "members": [{"member": "cell 1, site 103", "r²SCAN": 0.0}, {"member": "cell 1, site 131", "r²SCAN": -1.0}, {"member": "cell 1, site 83", "r²SCAN": -1.0}, {"member": "cell 2, site 110", "note": "Its form leaves a lasting rearrangement of the film.", "r²SCAN": 0.0}, {"member": "cell 2, site 146", "r²SCAN": 3.0}, {"member": "cell 2, site 98", "r²SCAN": 1.0}, {"member": "cell 3, site 113", "note": "Its form leaves a lasting rearrangement of the film.", "r²SCAN": 1.0}, {"member": "cell 3, site 128", "r²SCAN": 0.0}, {"member": "cell 3, site 145", "r²SCAN": 1.0}, {"member": "cell 4, site 118", "r²SCAN": -1.0}, {"member": "cell 4, site 125", "r²SCAN": 0.0}, {"member": "cell 4, site 130", "r²SCAN": 0.0}, {"member": "cell 5, site 107", "r²SCAN": 1.0}, {"member": "cell 5, site 97", "r²SCAN": 0.0}, {"member": "cell 5, site 98", "r²SCAN": 0.0}, {"member": "cell 6, site 108", "note": "Its form leaves a lasting rearrangement of the film.", "r²SCAN": 0.0}, {"member": "cell 6, site 118", "r²SCAN": 3.0}, {"member": "cell 6, site 94", "note": "Its form leaves a lasting rearrangement of the film.", "r²SCAN": 0.0}]}, {"quantity": "the In 3d shift of a metal with a share of the trapped electrons at charge −1 (with two electrons trapped on metals), with the hole, in eV", "methods_and_checks": ["Plane-wave PAW DFT in VASP 6.6.1, with the potentials In_d, Ga_d_GW, Zn, O and H, at 450 eV, in a periodic amorphous cell of about 72 metal atoms, made self-consistent at the one k-point (¼, ¼, ¼). Each run begins with a rough one in PBEsol, which in a charged cell gives a BRMIX warning, as it starts from neutral atoms. Every run is a single point at a structure that r²SCAN relaxed in our DFT code, in a cell that a learned potential had quenched. A defect's structure is a minimum from a search about one site. It needn't be the lowest there, nor its charge the stable one. The cell has one defect for about 100 O, and a uniform background cancels any charge. Its O are matched to the perfect film's by the least movement, which also names any vacant site, and a distance from the defect is from the nearest of that site and its H. r²SCAN and LAK are meta-GGAs, and HSE06 is a screened hybrid. A shift is a core electron's binding energy, as XPS sees it, less its element's mean in the perfect cell. An initial-state shift has no hole, and is that of the depth of r²SCAN's 1s level, for the metals too. A shift with the hole comes from the cost in total energy of taking an electron from one atom's O 1s, In 3d, Ga 2p or Zn 2p shell and out of the cell, while the valence electrons relax, without spin, and the atoms and the other core electrons are held. That cost less the 1s level's depth is set against its mean over eight O, or two atoms of that metal, drawn at random from the perfect cell, and the difference is added to the initial-state shift. A defect's cell is aligned with the perfect one on the levels of the half of the atoms that lie furthest from the defect. The atoms described are any hydroxyl's O, the nearest metal to any H on metal and, where electrons are trapped, the nearby metal or pair of metals whose spheres gain most s electrons in r²SCAN. Beside an H, those must also match the metals that hold the electrons in our DFT code. If that leaves no O or no metal, the most changed one is added, which is that within 4 Å whose 1s level the defect moves most, up or down. In, Ga and Zn count as bonded to O within 2.65, 2.35 and 2.5 Å, and to H within 2.45, 2.2 and 2.25, and H to O within 1.3. An initial-state shift can have the wrong sign beside a defect: in our first 450 or so defects, r²SCAN's hole added 0.4 to 1.0 eV at a hydroxyl, and took 0.3 to 1.0 eV from a metal with trapped electrons, 0.2 ± 0.1 from a hydride's metal and 0.1 ± 0.2 from an O beside a vacancy. Beside a charged defect that was alone, with no free carriers, the shifts would be roughly 0.2 eV higher for each positive charge and lower for each negative one, which can be 100% of them, and that isn't added. The few drawn atoms leave the zero of the shifts with a hole unsure by about 0.04 eV, or 8% of a shift of 0.5 eV. In five defects' cells, a cutoff of 600 eV or four k-points moved r²SCAN's shifts by at most 0.01 eV, or 2% of their mean size. Between gases, such shifts were within about 5% of those of PySCF with all electrons, though each metal had only two or three gases. No larger cell was tried, and no second code has repeated a film. Against hydroxyls' measured O 1s shifts in eight crystalline hydroxides and oxyhydroxides, r²SCAN's were 14% (0.16 eV) off on average, mostly too small, which passes our bar of 25%. LAK's and HSE06's were 12% off. In amorphous InGaZnO₄, ZnGa₂O₄ and ZnAl₂O₄, seven separations of O 1s from a metal's line, less the same in that metal's own oxide, were 92% (0.23 eV) off in r²SCAN, which misses that bar, though the sources themselves scatter by 0.1 to 0.3 eV. The shifts of metal–metal bonds in GaSe and InSe had the right sign and were 33% too small, but are too few for a test. No shift at a vacancy or a hydride was checked."], "members": [{"member": "cell 1, site 103, In 11 (4 O)", "note": "Its form is shallow in r²SCAN, and may ionise in a larger cell. Its form lies over another that a wider search found at its site. Its form is of a sort that in HSE06 is almost never as stable as charge +1, except in Ga-rich films with no In.", "r²SCAN": -0.52, "LAK": -0.56, "HSE06": -0.58}, {"member": "cell 1, site 103, In 8 (4 O)", "note": "Its form is shallow in r²SCAN, and may ionise in a larger cell. Its form lies over another that a wider search found at its site. Its form is of a sort that in HSE06 is almost never as stable as charge +1, except in Ga-rich films with no In.", "r²SCAN": -0.67, "LAK": -0.68, "HSE06": -0.77}, {"note": "Its form is shallow in r²SCAN, and may ionise in a larger cell. Its form is of a sort that in HSE06 is almost never as stable as charge +1, except in Ga-rich films with no In."}, {"member": "cell 3, site 113, In 7 (3 O)", "note": "Its form is shallow in r²SCAN, and may ionise in a larger cell. Its form leaves a lasting rearrangement of the film. Its form is of a sort that in HSE06 is almost never as stable as charge +1, except in Ga-rich films with no In.", "r²SCAN": -0.31, "LAK": -0.31, "HSE06": -0.37}, {"member": "cell 3, site 128, In 0 (5 O)", "note": "Its form lies over another that a wider search found at its site. Its form is of a sort that in HSE06 is almost never as stable as charge +1, except in Ga-rich films with no In.", "r²SCAN": -0.53, "LAK": -0.58, "HSE06": -0.63}, {"note": "Its form leaves a lasting rearrangement of the film. Its form lies over another that a wider search found at its site. Its form is of a sort that in HSE06 is almost never as stable as charge +1, except in Ga-rich films with no In.", "r²SCAN": -0.01, "LAK": -0.01, "HSE06": -0.02}, {"member": "cell 4, site 125, In 5 (4 O)", "note": "Its form is shallow in r²SCAN, and may ionise in a larger cell. Its form is of a sort that in HSE06 is almost never as stable as charge +1, except in Ga-rich films with no In.", "r²SCAN": -0.62, "LAK": -0.67, "HSE06": -0.66}, {"member": "cell 4, site 130, In 2 (4 O)", "note": "Its form leaves a lasting rearrangement of the film. Its form lies over another that a wider search found at its site. Its form is of a sort that in HSE06 is almost never as stable as charge +1, except in Ga-rich films with no In.", "r²SCAN": -0.22, "HSE06": -0.22}, {"member": "cell 4, site 130, from a later search, In 2 (4 O)", "note": "Its form is of a sort that in HSE06 is almost never as stable as charge +1, except in Ga-rich films with no In.", "LAK": -0.19}, {"member": "cell 5, site 107, In 3 (4 O)", "note": "Its form is shallow in r²SCAN, and may ionise in a larger cell. Its form is of a sort that in HSE06 is almost never as stable as charge +1, except in Ga-rich films with no In.", "r²SCAN": -0.79, "HSE06": -0.94}, {"member": "cell 5, site 98, In 9 (3 O)", "note": "Its form is shallow in r²SCAN, and may ionise in a larger cell. Its form leaves a lasting rearrangement of the film. Its form is of a sort that in HSE06 is almost never as stable as charge +1, except in Ga-rich films with no In.", "r²SCAN": -0.51, "LAK": -0.51, "HSE06": -0.56}, {"member": "cell 6, site 108, In 9 (3 O)", "note": "Its form lies over another that a wider search found at its site. Its form is of a sort that in HSE06 is almost never as stable as charge +1, except in Ga-rich films with no In.", "LAK": -0.3}, {"member": "cell 6, site 108, from a later search, In 9 (3 O)", "note": "Its form is of a sort that in HSE06 is almost never as stable as charge +1, except in Ga-rich films with no In.", "r²SCAN": -0.56, "LAK": -0.62, "HSE06": -0.56}, {"note": "Its form is shallow in r²SCAN, and may ionise in a larger cell. Its form is of a sort that in HSE06 is almost never as stable as charge +1, except in Ga-rich films with no In.", "r²SCAN": -0.65, "LAK": -0.68, "HSE06": -0.71}, {"note": "Its form is shallow in r²SCAN, and may ionise in a larger cell. Its form is of a sort that in HSE06 is almost never as stable as charge +1, except in Ga-rich films with no In.", "r²SCAN": -0.85, "LAK": -0.92, "HSE06": -0.89}]}, {"quantity": "the O 1s shift of the most changed O within 4 Å at charge −1 (with two electrons trapped on metals), with the hole, in eV", "methods_and_checks": ["Plane-wave PAW DFT in VASP 6.6.1, with the potentials In_d, Ga_d_GW, Zn, O and H, at 450 eV, in a periodic amorphous cell of about 72 metal atoms, made self-consistent at the one k-point (¼, ¼, ¼). Each run begins with a rough one in PBEsol, which in a charged cell gives a BRMIX warning, as it starts from neutral atoms. Every run is a single point at a structure that r²SCAN relaxed in our DFT code, in a cell that a learned potential had quenched. A defect's structure is a minimum from a search about one site. It needn't be the lowest there, nor its charge the stable one. The cell has one defect for about 100 O, and a uniform background cancels any charge. Its O are matched to the perfect film's by the least movement, which also names any vacant site, and a distance from the defect is from the nearest of that site and its H. r²SCAN and LAK are meta-GGAs, and HSE06 is a screened hybrid. A shift is a core electron's binding energy, as XPS sees it, less its element's mean in the perfect cell. An initial-state shift has no hole, and is that of the depth of r²SCAN's 1s level, for the metals too. A shift with the hole comes from the cost in total energy of taking an electron from one atom's O 1s, In 3d, Ga 2p or Zn 2p shell and out of the cell, while the valence electrons relax, without spin, and the atoms and the other core electrons are held. That cost less the 1s level's depth is set against its mean over eight O, or two atoms of that metal, drawn at random from the perfect cell, and the difference is added to the initial-state shift. A defect's cell is aligned with the perfect one on the levels of the half of the atoms that lie furthest from the defect. The atoms described are any hydroxyl's O, the nearest metal to any H on metal and, where electrons are trapped, the nearby metal or pair of metals whose spheres gain most s electrons in r²SCAN. Beside an H, those must also match the metals that hold the electrons in our DFT code. If that leaves no O or no metal, the most changed one is added, which is that within 4 Å whose 1s level the defect moves most, up or down. In, Ga and Zn count as bonded to O within 2.65, 2.35 and 2.5 Å, and to H within 2.45, 2.2 and 2.25, and H to O within 1.3. An initial-state shift can have the wrong sign beside a defect: in our first 450 or so defects, r²SCAN's hole added 0.4 to 1.0 eV at a hydroxyl, and took 0.3 to 1.0 eV from a metal with trapped electrons, 0.2 ± 0.1 from a hydride's metal and 0.1 ± 0.2 from an O beside a vacancy. Beside a charged defect that was alone, with no free carriers, the shifts would be roughly 0.2 eV higher for each positive charge and lower for each negative one, which can be 100% of them, and that isn't added. The few drawn atoms leave the zero of the shifts with a hole unsure by about 0.04 eV, or 8% of a shift of 0.5 eV. In five defects' cells, a cutoff of 600 eV or four k-points moved r²SCAN's shifts by at most 0.01 eV, or 2% of their mean size. Between gases, such shifts were within about 5% of those of PySCF with all electrons, though each metal had only two or three gases. No larger cell was tried, and no second code has repeated a film. Against hydroxyls' measured O 1s shifts in eight crystalline hydroxides and oxyhydroxides, r²SCAN's were 14% (0.16 eV) off on average, mostly too small, which passes our bar of 25%. LAK's and HSE06's were 12% off. In amorphous InGaZnO₄, ZnGa₂O₄ and ZnAl₂O₄, seven separations of O 1s from a metal's line, less the same in that metal's own oxide, were 92% (0.23 eV) off in r²SCAN, which misses that bar, though the sources themselves scatter by 0.1 to 0.3 eV. The shifts of metal–metal bonds in GaSe and InSe had the right sign and were 33% too small, but are too few for a test. No shift at a vacancy or a hydride was checked."], "members": [{"member": "cell 1, site 103, O 122 (InZn3)", "note": "Its form is shallow in r²SCAN, and may ionise in a larger cell. Its form lies over another that a wider search found at its site. Its form is of a sort that in HSE06 is almost never as stable as charge +1, except in Ga-rich films with no In.", "r²SCAN": -0.89, "LAK": -0.96, "HSE06": -0.95}, {"member": "cell 1, site 131, O 97 (InZn3)", "note": "Its form is shallow in r²SCAN, and may ionise in a larger cell. Its form lies over another that a wider search found at its site. Its form is of a sort that in HSE06 is almost never as stable as charge +1, except in Ga-rich films with no In.", "LAK": -0.9, "HSE06": -0.88}, {"member": "cell 1, site 83, O 110 (GaZn2)", "note": "Its form is shallow in r²SCAN, and may ionise in a larger cell. Its form lies over another that a wider search found at its site. Its form is of a sort that in HSE06 is almost never as stable as charge +1, except in Ga-rich films with no In.", "r²SCAN": -0.96, "LAK": -1.01, "HSE06": -1.07}, {"member": "cell 2, site 110, O 115 (InZn3)", "note": "Its form leaves a lasting rearrangement of the film. Its form is of a sort that in HSE06 is almost never as stable as charge +1, except in Ga-rich films with no In.", "LAK": -0.86, "HSE06": -0.88}, {"note": "Its form is shallow in r²SCAN, and may ionise in a larger cell. Its form is of a sort that in HSE06 is almost never as stable as charge +1, except in Ga-rich films with no In."}, {"member": "cell 2, site 98, O 104 (GaZn2)", "note": "Its form is shallow in r²SCAN, and may ionise in a larger cell. Its form is of a sort that in HSE06 is almost never as stable as charge +1, except in Ga-rich films with no In.", "r²SCAN": 0.19, "HSE06": 0.2}, {"member": "cell 3, site 113, O 78 (InGa2)", "note": "Its form is shallow in r²SCAN, and may ionise in a larger cell. Its form leaves a lasting rearrangement of the film. Its form is of a sort that in HSE06 is almost never as stable as charge +1, except in Ga-rich films with no In.", "r²SCAN": -0.23}, {"member": "cell 3, site 128, O 94 (InZn3)", "note": "Its form lies over another that a wider search found at its site. Its form is of a sort that in HSE06 is almost never as stable as charge +1, except in Ga-rich films with no In.", "r²SCAN": -1.39, "LAK": -1.47, "HSE06": -1.47}, {"member": "cell 3, site 145, O 73 (InGaZn2)", "note": "Its form is shallow in r²SCAN, and may ionise in a larger cell. Its form leaves a lasting rearrangement of the film. Its form lies over another that a wider search found at its site. Its form is of a sort that in HSE06 is almost never as stable as charge +1, except in Ga-rich films with no In.", "LAK": -0.23, "HSE06": -0.23}, {"member": "cell 3, site 145, from a later search, O 92 (Zn4)", "note": "Its form is shallow in r²SCAN, and may ionise in a larger cell. Its form lies over another that a wider search found at its site. Its form is of a sort that in HSE06 is almost never as stable as charge +1, except in Ga-rich films with no In.", "r²SCAN": -0.53}, {"note": "Its form leaves a lasting rearrangement of the film. Its form lies over another that a wider search found at its site. Its form is of a sort that in HSE06 is almost never as stable as charge +1, except in Ga-rich films with no In.", "r²SCAN": 0.37, "LAK": 0.35, "HSE06": 0.38}, {"note": "Its form is shallow in r²SCAN, and may ionise in a larger cell. Its form is of a sort that in HSE06 is almost never as stable as charge +1, except in Ga-rich films with no In."}, {"member": "cell 4, site 125, O 105 (Zn4)", "note": "Its form is shallow in r²SCAN, and may ionise in a larger cell. Its form is of a sort that in HSE06 is almost never as stable as charge +1, except in Ga-rich films with no In.", "r²SCAN": -0.05, "LAK": -0.07, "HSE06": -0.07}, {"member": "cell 4, site 130, O 116 (Zn3)", "note": "Its form leaves a lasting rearrangement of the film. Its form lies over another that a wider search found at its site. Its form is of a sort that in HSE06 is almost never as stable as charge +1, except in Ga-rich films with no In.", "r²SCAN": -0.8, "HSE06": -0.86}, {"member": "cell 4, site 130, from a later search, O 116 (InGaZn2)", "note": "Its form is of a sort that in HSE06 is almost never as stable as charge +1, except in Ga-rich films with no In."}, {"member": "cell 5, site 107, O 116 (In2Zn2)", "note": "Its form is shallow in r²SCAN, and may ionise in a larger cell. Its form is of a sort that in HSE06 is almost never as stable as charge +1, except in Ga-rich films with no In.", "LAK": -0.64, "HSE06": -0.68}, {"member": "cell 5, site 97, O 152 (Ga2Zn)", "note": "Its form is of a sort that in HSE06 is almost never as stable as charge +1, except in Ga-rich films with no In.", "r²SCAN": -0.04, "LAK": -0.04, "HSE06": -0.05}, {"member": "cell 5, site 98, O 116 (InZn2)", "note": "Its form is shallow in r²SCAN, and may ionise in a larger cell. Its form leaves a lasting rearrangement of the film. Its form is of a sort that in HSE06 is almost never as stable as charge +1, except in Ga-rich films with no In.", "LAK": -0.88, "HSE06": -0.89}, {"member": "cell 6, site 108, O 135 (In3Zn)", "note": "Its form lies over another that a wider search found at its site. Its form is of a sort that in HSE06 is almost never as stable as charge +1, except in Ga-rich films with no In.", "r²SCAN": -0.73, "LAK": -0.75, "HSE06": -0.73}, {"member": "cell 6, site 108, from a later search, O 101 (InGaZn)", "note": "Its form is of a sort that in HSE06 is almost never as stable as charge +1, except in Ga-rich films with no In.", "r²SCAN": -0.39, "LAK": -0.37, "HSE06": -0.42}, {"note": "Its form is shallow in r²SCAN, and may ionise in a larger cell. Its form is of a sort that in HSE06 is almost never as stable as charge +1, except in Ga-rich films with no In.", "r²SCAN": 0.39, "LAK": 0.41, "HSE06": 0.41}, {"member": "cell 6, site 94, O 137 (GaZn3)", "note": "Its form is of a sort that in HSE06 is almost never as stable as charge +1, except in Ga-rich films with no In.", "r²SCAN": 0.67, "LAK": 0.67, "HSE06": 0.68}]}, {"quantity": "the O 1s shift of the most changed O within 4 Å at charge +1, with the hole, in eV", "methods_and_checks": ["Plane-wave PAW DFT in VASP 6.6.1, with the potentials In_d, Ga_d_GW, Zn, O and H, at 450 eV, in a periodic amorphous cell of about 72 metal atoms, made self-consistent at the one k-point (¼, ¼, ¼). Each run begins with a rough one in PBEsol, which in a charged cell gives a BRMIX warning, as it starts from neutral atoms. Every run is a single point at a structure that r²SCAN relaxed in our DFT code, in a cell that a learned potential had quenched. A defect's structure is a minimum from a search about one site. It needn't be the lowest there, nor its charge the stable one. The cell has one defect for about 100 O, and a uniform background cancels any charge. Its O are matched to the perfect film's by the least movement, which also names any vacant site, and a distance from the defect is from the nearest of that site and its H. r²SCAN and LAK are meta-GGAs, and HSE06 is a screened hybrid. A shift is a core electron's binding energy, as XPS sees it, less its element's mean in the perfect cell. An initial-state shift has no hole, and is that of the depth of r²SCAN's 1s level, for the metals too. A shift with the hole comes from the cost in total energy of taking an electron from one atom's O 1s, In 3d, Ga 2p or Zn 2p shell and out of the cell, while the valence electrons relax, without spin, and the atoms and the other core electrons are held. That cost less the 1s level's depth is set against its mean over eight O, or two atoms of that metal, drawn at random from the perfect cell, and the difference is added to the initial-state shift. A defect's cell is aligned with the perfect one on the levels of the half of the atoms that lie furthest from the defect. The atoms described are any hydroxyl's O, the nearest metal to any H on metal and, where electrons are trapped, the nearby metal or pair of metals whose spheres gain most s electrons in r²SCAN. Beside an H, those must also match the metals that hold the electrons in our DFT code. If that leaves no O or no metal, the most changed one is added, which is that within 4 Å whose 1s level the defect moves most, up or down. In, Ga and Zn count as bonded to O within 2.65, 2.35 and 2.5 Å, and to H within 2.45, 2.2 and 2.25, and H to O within 1.3. An initial-state shift can have the wrong sign beside a defect: in our first 450 or so defects, r²SCAN's hole added 0.4 to 1.0 eV at a hydroxyl, and took 0.3 to 1.0 eV from a metal with trapped electrons, 0.2 ± 0.1 from a hydride's metal and 0.1 ± 0.2 from an O beside a vacancy. Beside a charged defect that was alone, with no free carriers, the shifts would be roughly 0.2 eV higher for each positive charge and lower for each negative one, which can be 100% of them, and that isn't added. The few drawn atoms leave the zero of the shifts with a hole unsure by about 0.04 eV, or 8% of a shift of 0.5 eV. In five defects' cells, a cutoff of 600 eV or four k-points moved r²SCAN's shifts by at most 0.01 eV, or 2% of their mean size. Between gases, such shifts were within about 5% of those of PySCF with all electrons, though each metal had only two or three gases. No larger cell was tried, and no second code has repeated a film. Against hydroxyls' measured O 1s shifts in eight crystalline hydroxides and oxyhydroxides, r²SCAN's were 14% (0.16 eV) off on average, mostly too small, which passes our bar of 25%. LAK's and HSE06's were 12% off. In amorphous InGaZnO₄, ZnGa₂O₄ and ZnAl₂O₄, seven separations of O 1s from a metal's line, less the same in that metal's own oxide, were 92% (0.23 eV) off in r²SCAN, which misses that bar, though the sources themselves scatter by 0.1 to 0.3 eV. The shifts of metal–metal bonds in GaSe and InSe had the right sign and were 33% too small, but are too few for a test. No shift at a vacancy or a hydride was checked."], "members": [{"member": "cell 1, site 103, O 95 (In2Zn2)", "r²SCAN": 0.74, "HSE06": 0.78}, {"member": "cell 1, site 131, O 89 (Zn4)", "r²SCAN": 0.49, "LAK": 0.48, "HSE06": 0.49}, {"member": "cell 1, site 83, O 131 (GaZn3)", "LAK": 0.29, "HSE06": 0.27}, {"member": "cell 2, site 110, O 76 (Zn4)", "note": "Its form leaves a lasting rearrangement of the film.", "r²SCAN": 0.05, "LAK": 0.03, "HSE06": 0.03}, {"member": "cell 2, site 98, O 97 (In2Zn2)", "r²SCAN": 0.19, "LAK": 0.2, "HSE06": 0.22}, {"member": "cell 3, site 113, O 134 (GaZn3)", "note": "Its form leaves a lasting rearrangement of the film.", "LAK": 0.22, "HSE06": 0.25}, {"r²SCAN": 0.14, "LAK": 0.13, "HSE06": 0.14}, {"member": "cell 3, site 145, O 153 (Zn3)", "r²SCAN": -0.8, "HSE06": -0.86}, {"r²SCAN": 0.42, "LAK": 0.44, "HSE06": 0.45}, {"member": "cell 4, site 125, O 105 (Zn4)", "r²SCAN": 0.12, "LAK": 0.11, "HSE06": 0.11}, {"member": "cell 4, site 130, O 86 (InZn3)", "r²SCAN": 0.13, "LAK": 0.12, "HSE06": 0.13}, {"member": "cell 5, site 107, O 116 (In2Zn2)", "r²SCAN": 0.91, "LAK": 0.92, "HSE06": 1.03}, {"member": "cell 5, site 97, O 84 (GaZn3)", "r²SCAN": 0.37, "LAK": 0.36, "HSE06": 0.42}, {"member": "cell 5, site 98, O 105 (InZn3)", "r²SCAN": 0.29, "LAK": 0.29}, {"member": "cell 6, site 108, O 111 (InGaZn)", "note": "Its form leaves a lasting rearrangement of the film.", "r²SCAN": -0.46, "LAK": -0.46, "HSE06": -0.49}, {"r²SCAN": 0.8}, {"member": "cell 6, site 94, O 148 (InGaZn2)", "note": "Its form leaves a lasting rearrangement of the film.", "r²SCAN": 0.43, "LAK": 0.42, "HSE06": 0.45}]}, {"quantity": "the Zn 2p shift of the nearest metal to an H on metal at charge −1 (with two electrons trapped on metals), with the hole, in eV", "methods_and_checks": ["Plane-wave PAW DFT in VASP 6.6.1, with the potentials In_d, Ga_d_GW, Zn, O and H, at 450 eV, in a periodic amorphous cell of about 72 metal atoms, made self-consistent at the one k-point (¼, ¼, ¼). Each run begins with a rough one in PBEsol, which in a charged cell gives a BRMIX warning, as it starts from neutral atoms. Every run is a single point at a structure that r²SCAN relaxed in our DFT code, in a cell that a learned potential had quenched. A defect's structure is a minimum from a search about one site. It needn't be the lowest there, nor its charge the stable one. The cell has one defect for about 100 O, and a uniform background cancels any charge. Its O are matched to the perfect film's by the least movement, which also names any vacant site, and a distance from the defect is from the nearest of that site and its H. r²SCAN and LAK are meta-GGAs, and HSE06 is a screened hybrid. A shift is a core electron's binding energy, as XPS sees it, less its element's mean in the perfect cell. An initial-state shift has no hole, and is that of the depth of r²SCAN's 1s level, for the metals too. A shift with the hole comes from the cost in total energy of taking an electron from one atom's O 1s, In 3d, Ga 2p or Zn 2p shell and out of the cell, while the valence electrons relax, without spin, and the atoms and the other core electrons are held. That cost less the 1s level's depth is set against its mean over eight O, or two atoms of that metal, drawn at random from the perfect cell, and the difference is added to the initial-state shift. A defect's cell is aligned with the perfect one on the levels of the half of the atoms that lie furthest from the defect. The atoms described are any hydroxyl's O, the nearest metal to any H on metal and, where electrons are trapped, the nearby metal or pair of metals whose spheres gain most s electrons in r²SCAN. Beside an H, those must also match the metals that hold the electrons in our DFT code. If that leaves no O or no metal, the most changed one is added, which is that within 4 Å whose 1s level the defect moves most, up or down. In, Ga and Zn count as bonded to O within 2.65, 2.35 and 2.5 Å, and to H within 2.45, 2.2 and 2.25, and H to O within 1.3. An initial-state shift can have the wrong sign beside a defect: in our first 450 or so defects, r²SCAN's hole added 0.4 to 1.0 eV at a hydroxyl, and took 0.3 to 1.0 eV from a metal with trapped electrons, 0.2 ± 0.1 from a hydride's metal and 0.1 ± 0.2 from an O beside a vacancy. Beside a charged defect that was alone, with no free carriers, the shifts would be roughly 0.2 eV higher for each positive charge and lower for each negative one, which can be 100% of them, and that isn't added. The few drawn atoms leave the zero of the shifts with a hole unsure by about 0.04 eV, or 8% of a shift of 0.5 eV. In five defects' cells, a cutoff of 600 eV or four k-points moved r²SCAN's shifts by at most 0.01 eV, or 2% of their mean size. Between gases, such shifts were within about 5% of those of PySCF with all electrons, though each metal had only two or three gases. No larger cell was tried, and no second code has repeated a film. Against hydroxyls' measured O 1s shifts in eight crystalline hydroxides and oxyhydroxides, r²SCAN's were 14% (0.16 eV) off on average, mostly too small, which passes our bar of 25%. LAK's and HSE06's were 12% off. In amorphous InGaZnO₄, ZnGa₂O₄ and ZnAl₂O₄, seven separations of O 1s from a metal's line, less the same in that metal's own oxide, were 92% (0.23 eV) off in r²SCAN, which misses that bar, though the sources themselves scatter by 0.1 to 0.3 eV. The shifts of metal–metal bonds in GaSe and InSe had the right sign and were 33% too small, but are too few for a test. No shift at a vacancy or a hydride was checked."], "members": [{"member": "cell 1, site 103, Zn 56 (3 O and 1 H)", "note": "Its form is shallow in r²SCAN, and may ionise in a larger cell. Its form lies over another that a wider search found at its site. Its form is of a sort that in HSE06 is almost never as stable as charge +1, except in Ga-rich films with no In.", "r²SCAN": 0.1, "LAK": 0.04, "HSE06": 0.1}, {"member": "cell 1, site 131, Zn 24 (3 O and 1 H)", "note": "Its form is shallow in r²SCAN, and may ionise in a larger cell. Its form lies over another that a wider search found at its site. Its form is of a sort that in HSE06 is almost never as stable as charge +1, except in Ga-rich films with no In.", "r²SCAN": -0.12, "LAK": -0.2, "HSE06": -0.14}, {"member": "cell 2, site 110, Zn 27 (2 O and 1 H)", "note": "Its form leaves a lasting rearrangement of the film. Its form is of a sort that in HSE06 is almost never as stable as charge +1, except in Ga-rich films with no In.", "r²SCAN": 0.28}, {"member": "cell 2, site 98, Zn 53 (3 O and 1 H)", "note": "Its form is shallow in r²SCAN, and may ionise in a larger cell. Its form is of a sort that in HSE06 is almost never as stable as charge +1, except in Ga-rich films with no In.", "r²SCAN": 0.61, "LAK": 0.62, "HSE06": 0.6}, {"member": "cell 3, site 128, Zn 62 (4 O and 1 H)", "note": "Its form lies over another that a wider search found at its site. Its form is of a sort that in HSE06 is almost never as stable as charge +1, except in Ga-rich films with no In.", "r²SCAN": 0.35, "LAK": 0.38}, {"member": "cell 3, site 145, Zn 27 (3 O and 1 H)", "note": "Its form is shallow in r²SCAN, and may ionise in a larger cell. Its form leaves a lasting rearrangement of the film. Its form lies over another that a wider search found at its site. Its form is of a sort that in HSE06 is almost never as stable as charge +1, except in Ga-rich films with no In.", "r²SCAN": 0.23}, {"member": "cell 3, site 145, from a later search, Zn 27 (3 O and 1 H)", "note": "Its form is shallow in r²SCAN, and may ionise in a larger cell. Its form lies over another that a wider search found at its site. Its form is of a sort that in HSE06 is almost never as stable as charge +1, except in Ga-rich films with no In.", "r²SCAN": 0.06, "LAK": 0.02, "HSE06": 0.02}, {"note": "Its form is shallow in r²SCAN, and may ionise in a larger cell. Its form is of a sort that in HSE06 is almost never as stable as charge +1, except in Ga-rich films with no In."}, {"member": "cell 4, site 125, Zn 44 (3 O and 1 H)", "note": "Its form is shallow in r²SCAN, and may ionise in a larger cell. Its form is of a sort that in HSE06 is almost never as stable as charge +1, except in Ga-rich films with no In.", "r²SCAN": 0.0, "LAK": -0.04, "HSE06": -0.06}, {"member": "cell 4, site 130, Zn 42 (3 O and 1 H)", "note": "Its form leaves a lasting rearrangement of the film. Its form lies over another that a wider search found at its site. Its form is of a sort that in HSE06 is almost never as stable as charge +1, except in Ga-rich films with no In.", "r²SCAN": 0.14, "LAK": 0.08, "HSE06": 0.1}, {"member": "cell 4, site 130, from a later search, Zn 37 (2 O and 1 H)", "note": "Its form is of a sort that in HSE06 is almost never as stable as charge +1, except in Ga-rich films with no In.", "r²SCAN": 0.39, "LAK": 0.33, "HSE06": 0.37}, {"member": "cell 5, site 97, Zn 71 (3 O and 1 H)", "note": "Its form is of a sort that in HSE06 is almost never as stable as charge +1, except in Ga-rich films with no In.", "r²SCAN": 0.19, "HSE06": 0.17}, {"member": "cell 5, site 98, Zn 46 (3 O and 1 H)", "note": "Its form is shallow in r²SCAN, and may ionise in a larger cell. Its form leaves a lasting rearrangement of the film. Its form is of a sort that in HSE06 is almost never as stable as charge +1, except in Ga-rich films with no In.", "r²SCAN": 0.16, "LAK": 0.1, "HSE06": 0.17}, {"member": "cell 6, site 108, Zn 70 (2 O and 1 H)", "note": "Its form lies over another that a wider search found at its site. Its form is of a sort that in HSE06 is almost never as stable as charge +1, except in Ga-rich films with no In.", "r²SCAN": 0.4, "LAK": 0.37, "HSE06": 0.42}, {"note": "Its form is shallow in r²SCAN, and may ionise in a larger cell. Its form is of a sort that in HSE06 is almost never as stable as charge +1, except in Ga-rich films with no In.", "r²SCAN": 0.04, "LAK": 0.02, "HSE06": 0.01}, {"member": "cell 6, site 94, Zn 58 (3 O and 1 H)", "note": "Its form is of a sort that in HSE06 is almost never as stable as charge +1, except in Ga-rich films with no In.", "r²SCAN": 0.48, "LAK": 0.48, "HSE06": 0.46}]}, {"quantity": "the Zn 2p shift of the nearest metal to an H on metal at charge +1, with the hole, in eV", "methods_and_checks": ["Plane-wave PAW DFT in VASP 6.6.1, with the potentials In_d, Ga_d_GW, Zn, O and H, at 450 eV, in a periodic amorphous cell of about 72 metal atoms, made self-consistent at the one k-point (¼, ¼, ¼). Each run begins with a rough one in PBEsol, which in a charged cell gives a BRMIX warning, as it starts from neutral atoms. Every run is a single point at a structure that r²SCAN relaxed in our DFT code, in a cell that a learned potential had quenched. A defect's structure is a minimum from a search about one site. It needn't be the lowest there, nor its charge the stable one. The cell has one defect for about 100 O, and a uniform background cancels any charge. Its O are matched to the perfect film's by the least movement, which also names any vacant site, and a distance from the defect is from the nearest of that site and its H. r²SCAN and LAK are meta-GGAs, and HSE06 is a screened hybrid. A shift is a core electron's binding energy, as XPS sees it, less its element's mean in the perfect cell. An initial-state shift has no hole, and is that of the depth of r²SCAN's 1s level, for the metals too. A shift with the hole comes from the cost in total energy of taking an electron from one atom's O 1s, In 3d, Ga 2p or Zn 2p shell and out of the cell, while the valence electrons relax, without spin, and the atoms and the other core electrons are held. That cost less the 1s level's depth is set against its mean over eight O, or two atoms of that metal, drawn at random from the perfect cell, and the difference is added to the initial-state shift. A defect's cell is aligned with the perfect one on the levels of the half of the atoms that lie furthest from the defect. The atoms described are any hydroxyl's O, the nearest metal to any H on metal and, where electrons are trapped, the nearby metal or pair of metals whose spheres gain most s electrons in r²SCAN. Beside an H, those must also match the metals that hold the electrons in our DFT code. If that leaves no O or no metal, the most changed one is added, which is that within 4 Å whose 1s level the defect moves most, up or down. In, Ga and Zn count as bonded to O within 2.65, 2.35 and 2.5 Å, and to H within 2.45, 2.2 and 2.25, and H to O within 1.3. An initial-state shift can have the wrong sign beside a defect: in our first 450 or so defects, r²SCAN's hole added 0.4 to 1.0 eV at a hydroxyl, and took 0.3 to 1.0 eV from a metal with trapped electrons, 0.2 ± 0.1 from a hydride's metal and 0.1 ± 0.2 from an O beside a vacancy. Beside a charged defect that was alone, with no free carriers, the shifts would be roughly 0.2 eV higher for each positive charge and lower for each negative one, which can be 100% of them, and that isn't added. The few drawn atoms leave the zero of the shifts with a hole unsure by about 0.04 eV, or 8% of a shift of 0.5 eV. In five defects' cells, a cutoff of 600 eV or four k-points moved r²SCAN's shifts by at most 0.01 eV, or 2% of their mean size. Between gases, such shifts were within about 5% of those of PySCF with all electrons, though each metal had only two or three gases. No larger cell was tried, and no second code has repeated a film. Against hydroxyls' measured O 1s shifts in eight crystalline hydroxides and oxyhydroxides, r²SCAN's were 14% (0.16 eV) off on average, mostly too small, which passes our bar of 25%. LAK's and HSE06's were 12% off. In amorphous InGaZnO₄, ZnGa₂O₄ and ZnAl₂O₄, seven separations of O 1s from a metal's line, less the same in that metal's own oxide, were 92% (0.23 eV) off in r²SCAN, which misses that bar, though the sources themselves scatter by 0.1 to 0.3 eV. The shifts of metal–metal bonds in GaSe and InSe had the right sign and were 33% too small, but are too few for a test. No shift at a vacancy or a hydride was checked."], "members": [{"member": "cell 1, site 103, Zn 56 (3 O and 1 H)", "r²SCAN": 0.14, "LAK": 0.09, "HSE06": 0.13}, {"member": "cell 1, site 131, Zn 33 (3 O and 1 H)", "HSE06": 0.33}, {"member": "cell 2, site 110, Zn 66 (3 O and 1 H)", "note": "Its form leaves a lasting rearrangement of the film.", "r²SCAN": 0.38, "LAK": 0.36, "HSE06": 0.37}, {"member": "cell 3, site 128, Zn 39 (3 O and 1 H)", "r²SCAN": 0.37, "LAK": 0.36, "HSE06": 0.38}, {"member": "cell 4, site 125, Zn 65 (3 O and 1 H)", "r²SCAN": 0.62, "LAK": 0.62, "HSE06": 0.63}, {"member": "cell 4, site 130, Zn 37 (3 O and 1 H)", "r²SCAN": 0.34, "HSE06": 0.36}, {"member": "cell 5, site 98, Zn 51 (3 O and 1 H)", "LAK": 0.95, "HSE06": 1.04}, {"member": "cell 6, site 108, Zn 45 (3 O and 1 H)", "note": "Its form leaves a lasting rearrangement of the film.", "r²SCAN": 0.23, "LAK": 0.22, "HSE06": 0.22}, {"r²SCAN": 0.78, "LAK": 0.8}]}, {"quantity": "the Zn 2p shift of a metal with a share of the trapped electrons at charge −1 (with two electrons trapped on metals), with the hole, in eV", "methods_and_checks": ["Plane-wave PAW DFT in VASP 6.6.1, with the potentials In_d, Ga_d_GW, Zn, O and H, at 450 eV, in a periodic amorphous cell of about 72 metal atoms, made self-consistent at the one k-point (¼, ¼, ¼). Each run begins with a rough one in PBEsol, which in a charged cell gives a BRMIX warning, as it starts from neutral atoms. Every run is a single point at a structure that r²SCAN relaxed in our DFT code, in a cell that a learned potential had quenched. A defect's structure is a minimum from a search about one site. It needn't be the lowest there, nor its charge the stable one. The cell has one defect for about 100 O, and a uniform background cancels any charge. Its O are matched to the perfect film's by the least movement, which also names any vacant site, and a distance from the defect is from the nearest of that site and its H. r²SCAN and LAK are meta-GGAs, and HSE06 is a screened hybrid. A shift is a core electron's binding energy, as XPS sees it, less its element's mean in the perfect cell. An initial-state shift has no hole, and is that of the depth of r²SCAN's 1s level, for the metals too. A shift with the hole comes from the cost in total energy of taking an electron from one atom's O 1s, In 3d, Ga 2p or Zn 2p shell and out of the cell, while the valence electrons relax, without spin, and the atoms and the other core electrons are held. That cost less the 1s level's depth is set against its mean over eight O, or two atoms of that metal, drawn at random from the perfect cell, and the difference is added to the initial-state shift. A defect's cell is aligned with the perfect one on the levels of the half of the atoms that lie furthest from the defect. The atoms described are any hydroxyl's O, the nearest metal to any H on metal and, where electrons are trapped, the nearby metal or pair of metals whose spheres gain most s electrons in r²SCAN. Beside an H, those must also match the metals that hold the electrons in our DFT code. If that leaves no O or no metal, the most changed one is added, which is that within 4 Å whose 1s level the defect moves most, up or down. In, Ga and Zn count as bonded to O within 2.65, 2.35 and 2.5 Å, and to H within 2.45, 2.2 and 2.25, and H to O within 1.3. An initial-state shift can have the wrong sign beside a defect: in our first 450 or so defects, r²SCAN's hole added 0.4 to 1.0 eV at a hydroxyl, and took 0.3 to 1.0 eV from a metal with trapped electrons, 0.2 ± 0.1 from a hydride's metal and 0.1 ± 0.2 from an O beside a vacancy. Beside a charged defect that was alone, with no free carriers, the shifts would be roughly 0.2 eV higher for each positive charge and lower for each negative one, which can be 100% of them, and that isn't added. The few drawn atoms leave the zero of the shifts with a hole unsure by about 0.04 eV, or 8% of a shift of 0.5 eV. In five defects' cells, a cutoff of 600 eV or four k-points moved r²SCAN's shifts by at most 0.01 eV, or 2% of their mean size. Between gases, such shifts were within about 5% of those of PySCF with all electrons, though each metal had only two or three gases. No larger cell was tried, and no second code has repeated a film. Against hydroxyls' measured O 1s shifts in eight crystalline hydroxides and oxyhydroxides, r²SCAN's were 14% (0.16 eV) off on average, mostly too small, which passes our bar of 25%. LAK's and HSE06's were 12% off. In amorphous InGaZnO₄, ZnGa₂O₄ and ZnAl₂O₄, seven separations of O 1s from a metal's line, less the same in that metal's own oxide, were 92% (0.23 eV) off in r²SCAN, which misses that bar, though the sources themselves scatter by 0.1 to 0.3 eV. The shifts of metal–metal bonds in GaSe and InSe had the right sign and were 33% too small, but are too few for a test. No shift at a vacancy or a hydride was checked."], "members": [{"member": "cell 1, site 131, Zn 49 (2 O)", "note": "Its form is shallow in r²SCAN, and may ionise in a larger cell. Its form lies over another that a wider search found at its site. Its form is of a sort that in HSE06 is almost never as stable as charge +1, except in Ga-rich films with no In."}, {"member": "cell 1, site 131, Zn 70 (3 O)", "note": "Its form is shallow in r²SCAN, and may ionise in a larger cell. Its form lies over another that a wider search found at its site. Its form is of a sort that in HSE06 is almost never as stable as charge +1, except in Ga-rich films with no In.", "r²SCAN": -0.28, "LAK": -0.34, "HSE06": -0.37}, {"member": "cell 1, site 83, Zn 42 (4 O)", "note": "Its form is shallow in r²SCAN, and may ionise in a larger cell. Its form lies over another that a wider search found at its site. Its form is of a sort that in HSE06 is almost never as stable as charge +1, except in Ga-rich films with no In.", "r²SCAN": -0.28, "LAK": -0.33, "HSE06": -0.42}, {"member": "cell 2, site 110, Zn 58 (2 O)", "note": "Its form leaves a lasting rearrangement of the film. Its form is of a sort that in HSE06 is almost never as stable as charge +1, except in Ga-rich films with no In.", "r²SCAN": 0.37, "LAK": 0.37, "HSE06": 0.33}, {"member": "cell 2, site 110, Zn 60 (3 O)", "note": "Its form leaves a lasting rearrangement of the film. Its form is of a sort that in HSE06 is almost never as stable as charge +1, except in Ga-rich films with no In.", "r²SCAN": 0.07, "LAK": 0.04, "HSE06": 0.03}, {"member": "cell 2, site 98, Zn 42 (3 O)", "note": "Its form is shallow in r²SCAN, and may ionise in a larger cell. Its form is of a sort that in HSE06 is almost never as stable as charge +1, except in Ga-rich films with no In.", "r²SCAN": 0.0, "LAK": -0.04, "HSE06": -0.06}, {"member": "cell 2, site 98, Zn 65 (3 O)", "note": "Its form is shallow in r²SCAN, and may ionise in a larger cell. Its form is of a sort that in HSE06 is almost never as stable as charge +1, except in Ga-rich films with no In.", "r²SCAN": 0.07, "LAK": 0.01, "HSE06": 0.0}, {"member": "cell 3, site 145, Zn 29 (3 O)", "note": "Its form is shallow in r²SCAN, and may ionise in a larger cell. Its form leaves a lasting rearrangement of the film. Its form lies over another that a wider search found at its site. Its form is of a sort that in HSE06 is almost never as stable as charge +1, except in Ga-rich films with no In.", "r²SCAN": -0.01, "LAK": -0.03, "HSE06": -0.09}, {"member": "cell 3, site 145, Zn 66 (3 O)", "note": "Its form is shallow in r²SCAN, and may ionise in a larger cell. Its form leaves a lasting rearrangement of the film. Its form lies over another that a wider search found at its site. Its form is of a sort that in HSE06 is almost never as stable as charge +1, except in Ga-rich films with no In.", "r²SCAN": -0.01, "LAK": -0.03, "HSE06": -0.08}, {"member": "cell 3, site 145, from a later search, Zn 68 (3 O)", "note": "Its form is shallow in r²SCAN, and may ionise in a larger cell. Its form lies over another that a wider search found at its site. Its form is of a sort that in HSE06 is almost never as stable as charge +1, except in Ga-rich films with no In.", "r²SCAN": 0.17, "HSE06": 0.13}, {"member": "cell 4, site 125, Zn 25 (2 O)", "note": "Its form is shallow in r²SCAN, and may ionise in a larger cell. Its form is of a sort that in HSE06 is almost never as stable as charge +1, except in Ga-rich films with no In.", "LAK": 0.23, "HSE06": 0.22}, {"member": "cell 5, site 97, Zn 41 (3 O)", "note": "Its form is of a sort that in HSE06 is almost never as stable as charge +1, except in Ga-rich films with no In.", "r²SCAN": -0.01, "LAK": -0.04, "HSE06": -0.05}, {"member": "cell 5, site 98, Zn 51 (2 O and 1 H)", "note": "Its form is shallow in r²SCAN, and may ionise in a larger cell. Its form leaves a lasting rearrangement of the film. Its form is of a sort that in HSE06 is almost never as stable as charge +1, except in Ga-rich films with no In.", "r²SCAN": 0.19, "LAK": 0.09, "HSE06": 0.16}, {"member": "cell 6, site 94, Zn 37 (3 O)", "note": "Its form is of a sort that in HSE06 is almost never as stable as charge +1, except in Ga-rich films with no In.", "r²SCAN": -0.1, "LAK": -0.12}]}, {"quantity": "the Ga 2p shift of the nearest metal to an H on metal at charge −1 (with two electrons trapped on metals), with the hole, in eV", "methods_and_checks": ["Plane-wave PAW DFT in VASP 6.6.1, with the potentials In_d, Ga_d_GW, Zn, O and H, at 450 eV, in a periodic amorphous cell of about 72 metal atoms, made self-consistent at the one k-point (¼, ¼, ¼). Each run begins with a rough one in PBEsol, which in a charged cell gives a BRMIX warning, as it starts from neutral atoms. Every run is a single point at a structure that r²SCAN relaxed in our DFT code, in a cell that a learned potential had quenched. A defect's structure is a minimum from a search about one site. It needn't be the lowest there, nor its charge the stable one. The cell has one defect for about 100 O, and a uniform background cancels any charge. Its O are matched to the perfect film's by the least movement, which also names any vacant site, and a distance from the defect is from the nearest of that site and its H. r²SCAN and LAK are meta-GGAs, and HSE06 is a screened hybrid. A shift is a core electron's binding energy, as XPS sees it, less its element's mean in the perfect cell. An initial-state shift has no hole, and is that of the depth of r²SCAN's 1s level, for the metals too. A shift with the hole comes from the cost in total energy of taking an electron from one atom's O 1s, In 3d, Ga 2p or Zn 2p shell and out of the cell, while the valence electrons relax, without spin, and the atoms and the other core electrons are held. That cost less the 1s level's depth is set against its mean over eight O, or two atoms of that metal, drawn at random from the perfect cell, and the difference is added to the initial-state shift. A defect's cell is aligned with the perfect one on the levels of the half of the atoms that lie furthest from the defect. The atoms described are any hydroxyl's O, the nearest metal to any H on metal and, where electrons are trapped, the nearby metal or pair of metals whose spheres gain most s electrons in r²SCAN. Beside an H, those must also match the metals that hold the electrons in our DFT code. If that leaves no O or no metal, the most changed one is added, which is that within 4 Å whose 1s level the defect moves most, up or down. In, Ga and Zn count as bonded to O within 2.65, 2.35 and 2.5 Å, and to H within 2.45, 2.2 and 2.25, and H to O within 1.3. An initial-state shift can have the wrong sign beside a defect: in our first 450 or so defects, r²SCAN's hole added 0.4 to 1.0 eV at a hydroxyl, and took 0.3 to 1.0 eV from a metal with trapped electrons, 0.2 ± 0.1 from a hydride's metal and 0.1 ± 0.2 from an O beside a vacancy. Beside a charged defect that was alone, with no free carriers, the shifts would be roughly 0.2 eV higher for each positive charge and lower for each negative one, which can be 100% of them, and that isn't added. The few drawn atoms leave the zero of the shifts with a hole unsure by about 0.04 eV, or 8% of a shift of 0.5 eV. In five defects' cells, a cutoff of 600 eV or four k-points moved r²SCAN's shifts by at most 0.01 eV, or 2% of their mean size. Between gases, such shifts were within about 5% of those of PySCF with all electrons, though each metal had only two or three gases. No larger cell was tried, and no second code has repeated a film. Against hydroxyls' measured O 1s shifts in eight crystalline hydroxides and oxyhydroxides, r²SCAN's were 14% (0.16 eV) off on average, mostly too small, which passes our bar of 25%. LAK's and HSE06's were 12% off. In amorphous InGaZnO₄, ZnGa₂O₄ and ZnAl₂O₄, seven separations of O 1s from a metal's line, less the same in that metal's own oxide, were 92% (0.23 eV) off in r²SCAN, which misses that bar, though the sources themselves scatter by 0.1 to 0.3 eV. The shifts of metal–metal bonds in GaSe and InSe had the right sign and were 33% too small, but are too few for a test. No shift at a vacancy or a hydride was checked."], "members": [{"member": "cell 1, site 83, Ga 17 (3 O and 1 H)", "note": "Its form is shallow in r²SCAN, and may ionise in a larger cell. Its form lies over another that a wider search found at its site. Its form is of a sort that in HSE06 is almost never as stable as charge +1, except in Ga-rich films with no In.", "r²SCAN": -0.12, "LAK": -0.14, "HSE06": -0.13}, {"note": "Its form is shallow in r²SCAN, and may ionise in a larger cell. Its form is of a sort that in HSE06 is almost never as stable as charge +1, except in Ga-rich films with no In."}, {"member": "cell 3, site 113, Ga 13 (3 O and 1 H)", "note": "Its form is shallow in r²SCAN, and may ionise in a larger cell. Its form leaves a lasting rearrangement of the film. Its form is of a sort that in HSE06 is almost never as stable as charge +1, except in Ga-rich films with no In.", "r²SCAN": 0.25, "LAK": 0.23}, {"note": "Its form leaves a lasting rearrangement of the film. Its form lies over another that a wider search found at its site. Its form is of a sort that in HSE06 is almost never as stable as charge +1, except in Ga-rich films with no In.", "r²SCAN": 0.16, "LAK": 0.13, "HSE06": 0.16}, {"member": "cell 5, site 107, Ga 15 (3 O and 1 H)", "note": "Its form is shallow in r²SCAN, and may ionise in a larger cell. Its form is of a sort that in HSE06 is almost never as stable as charge +1, except in Ga-rich films with no In.", "r²SCAN": 0.2, "HSE06": 0.2}]}, {"quantity": "the Ga 2p shift of the nearest metal to an H on metal at charge +1, with the hole, in eV", "methods_and_checks": ["Plane-wave PAW DFT in VASP 6.6.1, with the potentials In_d, Ga_d_GW, Zn, O and H, at 450 eV, in a periodic amorphous cell of about 72 metal atoms, made self-consistent at the one k-point (¼, ¼, ¼). Each run begins with a rough one in PBEsol, which in a charged cell gives a BRMIX warning, as it starts from neutral atoms. Every run is a single point at a structure that r²SCAN relaxed in our DFT code, in a cell that a learned potential had quenched. A defect's structure is a minimum from a search about one site. It needn't be the lowest there, nor its charge the stable one. The cell has one defect for about 100 O, and a uniform background cancels any charge. Its O are matched to the perfect film's by the least movement, which also names any vacant site, and a distance from the defect is from the nearest of that site and its H. r²SCAN and LAK are meta-GGAs, and HSE06 is a screened hybrid. A shift is a core electron's binding energy, as XPS sees it, less its element's mean in the perfect cell. An initial-state shift has no hole, and is that of the depth of r²SCAN's 1s level, for the metals too. A shift with the hole comes from the cost in total energy of taking an electron from one atom's O 1s, In 3d, Ga 2p or Zn 2p shell and out of the cell, while the valence electrons relax, without spin, and the atoms and the other core electrons are held. That cost less the 1s level's depth is set against its mean over eight O, or two atoms of that metal, drawn at random from the perfect cell, and the difference is added to the initial-state shift. A defect's cell is aligned with the perfect one on the levels of the half of the atoms that lie furthest from the defect. The atoms described are any hydroxyl's O, the nearest metal to any H on metal and, where electrons are trapped, the nearby metal or pair of metals whose spheres gain most s electrons in r²SCAN. Beside an H, those must also match the metals that hold the electrons in our DFT code. If that leaves no O or no metal, the most changed one is added, which is that within 4 Å whose 1s level the defect moves most, up or down. In, Ga and Zn count as bonded to O within 2.65, 2.35 and 2.5 Å, and to H within 2.45, 2.2 and 2.25, and H to O within 1.3. An initial-state shift can have the wrong sign beside a defect: in our first 450 or so defects, r²SCAN's hole added 0.4 to 1.0 eV at a hydroxyl, and took 0.3 to 1.0 eV from a metal with trapped electrons, 0.2 ± 0.1 from a hydride's metal and 0.1 ± 0.2 from an O beside a vacancy. Beside a charged defect that was alone, with no free carriers, the shifts would be roughly 0.2 eV higher for each positive charge and lower for each negative one, which can be 100% of them, and that isn't added. The few drawn atoms leave the zero of the shifts with a hole unsure by about 0.04 eV, or 8% of a shift of 0.5 eV. In five defects' cells, a cutoff of 600 eV or four k-points moved r²SCAN's shifts by at most 0.01 eV, or 2% of their mean size. Between gases, such shifts were within about 5% of those of PySCF with all electrons, though each metal had only two or three gases. No larger cell was tried, and no second code has repeated a film. Against hydroxyls' measured O 1s shifts in eight crystalline hydroxides and oxyhydroxides, r²SCAN's were 14% (0.16 eV) off on average, mostly too small, which passes our bar of 25%. LAK's and HSE06's were 12% off. In amorphous InGaZnO₄, ZnGa₂O₄ and ZnAl₂O₄, seven separations of O 1s from a metal's line, less the same in that metal's own oxide, were 92% (0.23 eV) off in r²SCAN, which misses that bar, though the sources themselves scatter by 0.1 to 0.3 eV. The shifts of metal–metal bonds in GaSe and InSe had the right sign and were 33% too small, but are too few for a test. No shift at a vacancy or a hydride was checked."], "members": [{"member": "cell 1, site 83, Ga 17 (3 O and 1 H)", "r²SCAN": 0.34, "LAK": 0.35, "HSE06": 0.41}, {"member": "cell 2, site 98, Ga 23 (4 O and 1 H)", "r²SCAN": 0.31, "LAK": 0.34, "HSE06": 0.34}, {"member": "cell 3, site 113, Ga 13 (4 O and 1 H)", "note": "Its form leaves a lasting rearrangement of the film."}, {"member": "cell 3, site 145, Ga 12 (3 O and 1 H)", "r²SCAN": 0.59, "LAK": 0.59, "HSE06": 0.65}, {"r²SCAN": 0.09, "LAK": 0.05, "HSE06": 0.11}, {"member": "cell 5, site 107, Ga 15 (3 O and 1 H)", "r²SCAN": 0.38, "LAK": 0.39, "HSE06": 0.41}, {"member": "cell 5, site 97, Ga 17 (3 O and 1 H)", "r²SCAN": 0.61, "LAK": 0.63, "HSE06": 0.65}, {"member": "cell 6, site 94, Ga 19 (3 O and 1 H)", "note": "Its form leaves a lasting rearrangement of the film.", "r²SCAN": 0.28, "LAK": 0.29, "HSE06": 0.3}]}, {"quantity": "the Ga 2p shift of a metal with a share of the trapped electrons at charge −1 (with two electrons trapped on metals), with the hole, in eV", "methods_and_checks": ["Plane-wave PAW DFT in VASP 6.6.1, with the potentials In_d, Ga_d_GW, Zn, O and H, at 450 eV, in a periodic amorphous cell of about 72 metal atoms, made self-consistent at the one k-point (¼, ¼, ¼). Each run begins with a rough one in PBEsol, which in a charged cell gives a BRMIX warning, as it starts from neutral atoms. Every run is a single point at a structure that r²SCAN relaxed in our DFT code, in a cell that a learned potential had quenched. A defect's structure is a minimum from a search about one site. It needn't be the lowest there, nor its charge the stable one. The cell has one defect for about 100 O, and a uniform background cancels any charge. Its O are matched to the perfect film's by the least movement, which also names any vacant site, and a distance from the defect is from the nearest of that site and its H. r²SCAN and LAK are meta-GGAs, and HSE06 is a screened hybrid. A shift is a core electron's binding energy, as XPS sees it, less its element's mean in the perfect cell. An initial-state shift has no hole, and is that of the depth of r²SCAN's 1s level, for the metals too. A shift with the hole comes from the cost in total energy of taking an electron from one atom's O 1s, In 3d, Ga 2p or Zn 2p shell and out of the cell, while the valence electrons relax, without spin, and the atoms and the other core electrons are held. That cost less the 1s level's depth is set against its mean over eight O, or two atoms of that metal, drawn at random from the perfect cell, and the difference is added to the initial-state shift. A defect's cell is aligned with the perfect one on the levels of the half of the atoms that lie furthest from the defect. The atoms described are any hydroxyl's O, the nearest metal to any H on metal and, where electrons are trapped, the nearby metal or pair of metals whose spheres gain most s electrons in r²SCAN. Beside an H, those must also match the metals that hold the electrons in our DFT code. If that leaves no O or no metal, the most changed one is added, which is that within 4 Å whose 1s level the defect moves most, up or down. In, Ga and Zn count as bonded to O within 2.65, 2.35 and 2.5 Å, and to H within 2.45, 2.2 and 2.25, and H to O within 1.3. An initial-state shift can have the wrong sign beside a defect: in our first 450 or so defects, r²SCAN's hole added 0.4 to 1.0 eV at a hydroxyl, and took 0.3 to 1.0 eV from a metal with trapped electrons, 0.2 ± 0.1 from a hydride's metal and 0.1 ± 0.2 from an O beside a vacancy. Beside a charged defect that was alone, with no free carriers, the shifts would be roughly 0.2 eV higher for each positive charge and lower for each negative one, which can be 100% of them, and that isn't added. The few drawn atoms leave the zero of the shifts with a hole unsure by about 0.04 eV, or 8% of a shift of 0.5 eV. In five defects' cells, a cutoff of 600 eV or four k-points moved r²SCAN's shifts by at most 0.01 eV, or 2% of their mean size. Between gases, such shifts were within about 5% of those of PySCF with all electrons, though each metal had only two or three gases. No larger cell was tried, and no second code has repeated a film. Against hydroxyls' measured O 1s shifts in eight crystalline hydroxides and oxyhydroxides, r²SCAN's were 14% (0.16 eV) off on average, mostly too small, which passes our bar of 25%. LAK's and HSE06's were 12% off. In amorphous InGaZnO₄, ZnGa₂O₄ and ZnAl₂O₄, seven separations of O 1s from a metal's line, less the same in that metal's own oxide, were 92% (0.23 eV) off in r²SCAN, which misses that bar, though the sources themselves scatter by 0.1 to 0.3 eV. The shifts of metal–metal bonds in GaSe and InSe had the right sign and were 33% too small, but are too few for a test. No shift at a vacancy or a hydride was checked."], "members": [{"member": "cell 1, site 83, Ga 21 (3 O)", "note": "Its form is shallow in r²SCAN, and may ionise in a larger cell. Its form lies over another that a wider search found at its site. Its form is of a sort that in HSE06 is almost never as stable as charge +1, except in Ga-rich films with no In.", "r²SCAN": -1.0, "LAK": -1.09, "HSE06": -1.14}, {"member": "cell 3, site 128, Ga 16 (3 O)", "note": "Its form lies over another that a wider search found at its site. Its form is of a sort that in HSE06 is almost never as stable as charge +1, except in Ga-rich films with no In.", "r²SCAN": -0.28, "HSE06": -0.3}, {"member": "cell 3, site 145, from a later search, Ga 12 (3 O)", "note": "Its form is shallow in r²SCAN, and may ionise in a larger cell. Its form lies over another that a wider search found at its site. Its form is of a sort that in HSE06 is almost never as stable as charge +1, except in Ga-rich films with no In.", "r²SCAN": -0.3, "LAK": -0.3, "HSE06": -0.31}, {"note": "Its form is shallow in r²SCAN, and may ionise in a larger cell. Its form is of a sort that in HSE06 is almost never as stable as charge +1, except in Ga-rich films with no In.", "r²SCAN": -1.26, "LAK": -1.32, "HSE06": -1.36}, {"member": "cell 4, site 130, Ga 19 (3 O)", "note": "Its form leaves a lasting rearrangement of the film. Its form lies over another that a wider search found at its site. Its form is of a sort that in HSE06 is almost never as stable as charge +1, except in Ga-rich films with no In.", "r²SCAN": 0.06, "LAK": 0.08, "HSE06": 0.07}, {"member": "cell 5, site 97, Ga 17 (3 O)", "note": "Its form is of a sort that in HSE06 is almost never as stable as charge +1, except in Ga-rich films with no In.", "r²SCAN": -0.41, "LAK": -0.4, "HSE06": -0.45}, {"member": "cell 6, site 94, Ga 19 (3 O)", "note": "Its form is of a sort that in HSE06 is almost never as stable as charge +1, except in Ga-rich films with no In.", "r²SCAN": -0.43, "LAK": -0.44}]}]}